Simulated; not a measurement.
{"formula": "Sc3P", "space_group": "Pnma", "property": "surface energy and work function", "of": {"face": "(1 0 0)", "terminations": ["half a plane of Sc, with Sc at 0.36 Å beneath it as cut", "half a plane of Sc, with P at 0.68 Å beneath it as cut"]}, "method": {"name": "r²SCAN on a slab", "program": "dft", "known_error": "In our r²SCAN tests, work functions were 0.2 eV too low on average and up to 0.7 (37 faces of 16 crystals), and five elements' mean surface energies within 21% of measurement; compounds' are untested."}, "notes": ["The surface stress is rough: in our test on one face of a metal, it went from 0.8 to 1.9 N/m with the mesh and the thickness.", "The cut leaves half of one plane on each side, and a face that ends in a whole plane can have very different values.", "The slab's two sides differ, so its energy and stress are their means, and any pair of numbers is in the order of the terminations.", "The slab is bare and stoichiometric. A learned potential (PET-OMat) chose its cut and starting positions, from which r²SCAN relaxed it, with its middle held. A reconstruction may have been missed, and no other thickness was tried."], "structure": {"cell": {"a": 6.788, "b": 8.436, "c": 5.767}, "sites": [["Sc", "4c", 0.0268, 0.25, 0.1419], ["Sc", "8d", 0.1752, 0.0505, 0.6503], ["P", "4c", 0.3734, 0.25, 0.9279]], "relaxed_in": "r²SCAN", "starting_structure": "a calculated one from the Materials Project", "slab": {"atoms": 64, "thickness_A": 13.6, "surface_cell": {"a": 8.44, "b": 11.53, "gamma": 90.0}}}, "values": {"mean_surface_energy_J_per_m2": 1.57, "work_function_eV": [3.18, 3.29], "mean_tensile_surface_stress_averaged_over_directions_N_per_m": 1.2, "outer_atoms_move_out_from_slab_middle_A": [{"Sc": -0.32}, {"Sc": -0.24}]}, "ground_state": {"method": "r²SCAN", "program": "dft", "energy_above_hull_meV_per_atom": 0, "magnetic_order": "none"}, "notes_on_the_results": {"notes": ["The cut breaks 34.9 Sc–Sc (3.06 to 3.62 Å) and 12.3 Sc–P (2.66 to 2.69 Å) bonds per nm², besides 3.1 Sc–P (3.45 Å) contacts, for the two new faces together.", "Another cut of this face gives 1.56 J/m², as the mean of its two sides.", "Another cut of this face gives 1.62 J/m²."]}, "run_times": {"this_property": ["The learned potential PET-OMat, first guess at the structure, which DFT may not use (16 atoms): 12 s on 4 vCPUs (AMD EPYC).", "The learned potential PET-OMat, screening and relaxations of candidate slabs, 4 runs (at most 112 atoms): from 34 s (1 face) to 3.5 min (13 faces) on 16 vCPUs, summing to 5.8 min.", "r²SCAN relaxation in a fixed cell, 6 runs (cell with vacuum): from 43 s (32 atoms, 42 k-points, 4 steps) to 4.1 min (64 atoms, 20 k-points, 6 steps) on 16 vCPUs (AMD EPYC), summing to 8.6 min.", "r²SCAN single point, 10 runs: from 24 s (16 atoms, 640 k-points) to 3.0 min (64 atoms, 35 k-points, cell with vacuum) on 16 vCPUs (AMD EPYC), summing to 9.0 min.", "Together these used 6.3 vCPU-hours.", "These runs were for 6 cuts of its faces together."]}}